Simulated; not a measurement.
{"fragment": "CH2CCH2", "formula": "C3H4", "face": "Mo(111)", "about": "Part of a network of reactions for the thermal atomic layer deposition of Mo on itself. The slab was cut from the crystal at rev-vdW-DF2's lattice (a = 3.149 Å), and is 9.7 Å thick, with its lowest 50% of atoms held. In rev-vdW-DF2 its surface energy is 8% above that of the lowest face that was tried, (110). In rev-vdW-DF2's tests of this slab with Cl, CO and an adatom, a finer k-mesh than the energies' moved an energy of adsorption by up to 0.03 eV (1.5%), a wider cell (where the site was the same) by 0.010 eV (0.6%), and more held layers by 0.06 eV (3.7%), where the percentages are of those energies' mean size.", "method": "Plane-wave PAW DFT. rev-vdW-DF2 made the structures and vibrations, from starts that learned potentials proposed, and r²SCAN+rVV10, optB88-vdW and RPBE are single points on those structures. optB88-vdW is close kin to rev-vdW-DF2, so their agreement shows little, and RPBE has no dispersion, so it binds large fragments too weakly. A star marks what is adsorbed. Each fragment is alone in its cell on a clean face, where a film that grows is crowded and rough. Energies are electronic, with no zero-point energy unless they say so. The slab is Mo84, with its lowest 42 atoms held, in a cell of 1.20 nm² by 25 Å, with a dipole correction. Its k-mesh is 2×2 shifted for structures and 3×3 shifted for energies, which are extrapolated from a Gaussian smearing of 0.2 eV. Each energy had a search for lower electronic states. rev-vdW-DF2's also tested for a magnet, and the other methods have spin only where it found one. Free molecules and solids were relaxed in rev-vdW-DF2 too, in cells and meshes of their own, and each method has one cutoff for them and the slab. Atoms count as bonded within 1.22 times the sum of their covalent radii plus 0.1 Å, and hollows of different stacking aren't told apart. Wavenumbers are with the slab held still, so by the reduced mass the stretch of a bond to one of its atoms is too low, by up to about half where that atom is much the lighter.", "search": "The learned potential PET-MAD relaxed 112 starts, which were made by docking it at random sites. It then tried 64 changes to the lowest. Another learned potential relaxed 144 more starts. DFT relaxed 5 of the proposed structures.", "known_errors": ["Against 9 binding energies of H, O and small molecules on Ru, Rh and Ir, derived from measurements, the mean absolute error was 0.33 eV (29% of the mean size) in rev-vdW-DF2, 0.49 (43%) in r²SCAN+rVV10, 0.33 (29%) in optB88-vdW and 0.29 (25%) in RPBE. In rev-vdW-DF2, all of them were too strong. RPBE's error is mostly that of NH₃ and two alkanes, which it binds too weakly or not at all. In rev-vdW-DF2, 7 differences between them of over 0.2 eV (0.61 on average) were 25% off, and 100% had the right sign. So rev-vdW-DF2 missed our pass mark (0.2 eV and 25%, with differences under 50% off and 85% right in sign). Trends between faces are barely tested. No measured case had a halogen, a precursor or a large ligand, or was on Mo or a compound.", "A random 75 early fragments were searched again, about three times as hard and from another seed. In rev-vdW-DF2 that found a state over 0.1 eV lower (3% of a mean formation energy) in 6 of them, by at most 0.8 eV. The larger ones among them had had about 50 to 65 starts on PET-MAD, where later ones have 112."], "first_starts_that_became_something_else_on_PET-MAD": {"cyclo[CCH2CH2]*": 1}, "adsorption_energy_eV": {"reaction": "CH2CCH2(g) → CH2CCH2*", "rev-vdW-DF2": -2.63, "r²SCAN+rVV10": -2.91, "optB88-vdW": -2.56, "RPBE": -1.7, "range": "1.21 eV, 49% of their mean size (0.35 eV without RPBE)", "signs": "agree"}, "formation_energy_eV": {"reaction": "3 CH4(g) → CH2CCH2* + 4 H2(g)", "rev-vdW-DF2": 2.07, "r²SCAN+rVV10": 2.29, "optB88-vdW": 2.09, "RPBE": 3.14, "range": "1.07 eV, 45% of their mean size (0.22 eV without RPBE)", "signs": "agree"}, "desorption": {"about": "Whole, by detailed balance with an ideal gas, assuming that every collision sticks with no barrier, on 15 sites a nm². It may react sooner. The adsorbate's atoms vibrate harmonically on a rigid slab, with imaginary modes and those under 50 cm⁻¹ raised to that, which understates the entropy of what is loosely bound.", "°C": [200, 300, 400], "rev-vdW-DF2_zero_point_change_on_adsorbing_eV": 0.01, "free_energy_of_adsorption_at_10_Pa_eV": {"rev-vdW-DF2": [-1.37, -1.1, -0.84], "r²SCAN+rVV10": [-1.64, -1.38, -1.11], "optB88-vdW": [-1.29, -1.02, -0.76], "RPBE": [-0.43, -0.17, 0.1]}, "log10_rate_constant_per_s": {"rev-vdW-DF2": [-10.4, -5.6, -2.2], "r²SCAN+rVV10": [-13.4, -8.0, -4.3], "optB88-vdW": [-9.6, -4.9, -1.7], "RPBE": [-0.5, 2.6, 4.8], "range": [12.9, 10.6, 9.1], "range_without_RPBE": [3.8, 3.1, 2.6]}}, "in_rev-vdW-DF2": {"bonded": "C to 2 Mo; C to 3 Mo; C to 1 Mo", "bonds_to_the_slab_Å": {"C1–Mo(s)": [2.34, 2.35], "C4–Mo(s)": [2.23, 2.3, 2.69], "C5–Mo(s)": [2.29]}, "own_bonds_Å": {"C1–H2": 1.11, "C1–H3": 1.11, "C1–C4": 1.48, "C4–C5": 1.44, "C5–H6": 1.09, "C5–H7": 1.1}, "bader_charge_e": -1.05, "bader_charges_e": {"C1": -0.38, "H2": 0.01, "H3": 0.01, "C4": -0.44, "C5": -0.26, "H6": 0.01, "H7": 0.01}, "work_function_eV": {"clean": 4.27, "with_it": 4.16}, "d_band_centre_of_the_bonded_atoms_when_clean_eV": -0.12, "largest_move_of_a_slab_atom_Å": 0.21, "wavenumbers_cm-1": "127 165 222 334 339 347 498 565 613 768 859 913 980 1094 1210 1355 1388 2808 2899 2937 3038", "poses_and_their_eV_above_it_on_the_structures_mesh": [["C to 2 Mo; C to 3 Mo; C to 1 Mo", 0.0], ["C to 1 Mo; C to 2 Mo (×2)", 0.01], ["C to 2 Mo (×3)", 0.03], ["C to 1 Mo; C to 4 Mo (×2); H to 1 Mo", 0.17], ["C to 3 Mo (×2); H to 1 Mo; C to 1 Mo", 0.25]], "structure_Å": "C1 0.00 0.00 1.52; H2 -0.48 -0.79 2.13; H3 -0.32 1.02 1.82; C4 1.46 -0.13 1.36; C5 2.13 -1.24 1.98; H6 3.23 -1.22 2.04; H7 1.65 -1.71 2.85; Mo(s) 0.66 -0.20 -0.72; Mo(s) -1.82 0.30 0.05; Mo(s) 1.65 -2.52 0.13; Mo(s) 2.38 1.56 0.10"}, "run_times": ["a search for a fragment's poses with the learned potential PET-MAD (91 atoms): 392 s on 16 vCPUs (AMD EPYC).", "relaxations with a learned potential, and not DFT (91 atoms): 24 s on one shared H100.", "rev-vdW-DF2 relaxation of a slab, 6 runs (84 to 91 atoms): 71 to 275 s each on 16 vCPUs (AMD EPYC, Intel Xeon).", "rev-vdW-DF2 single point on a slab, with a search for lower electronic states, 4 runs (84 to 91 atoms): 55 to 929 s each on 16 vCPUs (AMD EPYC, Intel Xeon).", "r²SCAN+rVV10 single point on a slab, with a search for lower electronic states, 2 runs (84 to 91 atoms): 183 to 703 s each on 16 vCPUs (AMD EPYC, Intel Xeon).", "optB88-vdW single point on a slab, with a search for lower electronic states, 2 runs (84 to 91 atoms): 81 to 130 s each on 16 vCPUs (Intel Xeon).", "RPBE single point on a slab, with a search for lower electronic states, 2 runs (84 to 91 atoms): 60 to 168 s each on 16 vCPUs (AMD EPYC, Intel Xeon).", "rev-vdW-DF2 force constants of an adsorbate by finite differences in the DFT code, 2 runs (91 atoms): 613 to 949 s each on 16 vCPUs (AMD EPYC, Intel Xeon)."]}